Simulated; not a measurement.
{"formula": "CdIn4P4S", "space_group": "R3m", "property": "second-order optical susceptibility", "method": {"name": "r²SCAN perturbation theory to third order, for the electrons at low frequency with the ions held, on the structure from r²SCAN+rVV10", "program": "The DFT code, with our own scripts for the figures over directions", "known_error": "In our tests on CdTe, ZnGeP₂, GaAs and ZnO, whose gaps in r²SCAN are under 1.5 eV, the largest entries were 1.2, 1.2, 1.35 and 3.2 times those measured with infrared light (ZnO's by Zu et al., arXiv:2304.14532), and a smaller entry was far rougher."}, "notes": ["The response has local fields but no excitons, and keeps r²SCAN's own gap, which is about 1.0 eV on its k-mesh, though a mesh can miss the band edges.", "d is half of χ⁽²⁾, in Voigt's notation with x along a and z along c. Symmetry, and Kleinman's at low frequency, gives the entries that aren't listed, and all change sign in the inverted crystal.", "A powder's d is Kurtz and Perry's root mean square over orientations, which ignores phase matching. The largest d is a size, without its sign."], "caution": "The crystal's structure or ground state is in some doubt; see the notes after the results.", "values": {"powder_d_pm_per_V": 56.3, "largest_d_with_pump_and_harmonic_polarised_alike_pm_per_V": 78.3, "light_polarised_for_that_d": "at θ = 71° from z and φ = −30° from x", "d_pm_per_V": {"d33": 72.6, "d22": -56.2, "d31": -38.1}, "refractive_indices_for_light_polarised": {"across c": 2.975, "along c": 2.931}, "miller_ratio_pm_per_V": 0.12}, "structure": {"cell": {"a": 4.156, "c": 50.997}, "sites": [["Cd", "3a", 0, 0, 0], ["In", "3a", 0, 0, 0.1988], ["In", "3a", 0, 0, 0.3988], ["In", "3a", 0, 0, 0.5985], ["In", "3a", 0, 0, 0.7988], ["P", "3a", 0, 0, 0.0491], ["P", "3a", 0, 0, 0.2492], ["P", "3a", 0, 0, 0.4491], ["P", "3a", 0, 0, 0.8491], ["S", "3a", 0, 0, 0.6475]], "relaxed_in": "r²SCAN+rVV10", "starting_structure": "a calculated one, made by putting other elements into a structure from the Materials Project or the Crystallography Open Database and relaxing it with the learned potential PET-OMat"}, "ground_state": {"method": "r²SCAN+rVV10", "program": "dft", "energy_above_hull_meV_per_atom": 8, "magnetic_order": "none"}, "notes_on_the_results": {"notes": ["Miller's ratio is the powder's d over the cube of the mean linear susceptibility. The run bounds its own numerical error at 0.25 pm/V in an entry of d.", "The remaining notes are on the crystal's structure and ground state.", "At its size, the gap in r²SCAN+rVV10 is typically 20 to 40% too narrow, by our tests, and can be under half the real one."]}, "run_times": {"this_property": ["r²SCAN DFPT Raman tensors and χ⁽²⁾ with their ground state (10 atoms, 49 k-points, 1,323-point k-mesh for the density and further k-points of its own for the field's response): 5.4 min on 16 vCPUs (AMD EPYC)."]}}